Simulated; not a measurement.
{"formula": "Ti6AuGa", "space_group": "Pm-3", "property": "Mössbauer parameters", "of": {"nucleus": "197Au"}, "method": {"name": "r²SCAN", "program": "dft", "known_error": "Those of linear gold(I) were 11 to 38% too small, and those of square-planar gold(III) up to 1.9 mm/s off, most of all where the measured one is near zero. These runs use the DFT code's usual PAW data, as the ground state did."}, "notes": ["The hyperfine field rests on the calculated magnetic order, leaves out its orbital and dipolar parts, which can be as large, and isn't given as a value. It has hardly been tested at this nucleus, and may be several times off.", "Spin–orbit coupling is left out, which can move the gradients at and beside Au. In our tests it moved some heavy elements' by next to nothing, and Bi's in Bi₂Se₃ by over half.", "The gradients are those of the magnetic state, whose order, uneven filling of the orbitals or slight distortion can give a site a gradient or an asymmetry that the structure's symmetry forbids.", "The line was fitted to shifts from −1.47 to +2.45 mm/s, so one outside that range may be further off."], "caution": "The crystal's structure or ground state is in some doubt; see the notes after the results.", "structure": {"cell": {"a": 5.074}, "sites": [["Ti", "6f", 0.2486, 0, 0.5], ["Au", "1a", 0, 0, 0], ["Ga", "1b", 0.5, 0.5, 0.5]], "relaxed_in": "r²SCAN", "starting_structure": "a calculated one from the Open Quantum Materials Database"}, "values": {"sites": {"Au": {"isomer_shift_mm_per_s": null, "quadrupole_splitting_mm_per_s": 0.03, "contact_hyperfine_field_T": null}}}, "ground_state": {"method": "r²SCAN", "program": "dft", "energy_above_hull_meV_per_atom": 0, "magnetic_order": "antiferromagnetic", "kind_of_order_is_decided_in_this_method": false}, "notes_on_the_results": {"notes": ["The parameters are for atoms at rest. Velocities are for the γ ray of 77.3 keV. The splitting has the sign of eQVzz, for the ground level's tabulated quadrupole moment Q of +547 mb (Stone, IAEA, INDC(NDS)-0833, 2021).", "At Au the isomer shift comes out as +5.98 mm/s.", "At Au, a coarser mesh of k-points changes the quadrupole splitting by 0.01 mm/s.", "So its gradient, in 10²¹ V/m², isn't given as a value: Vzz = +0.26 along ⟨100⟩ and η = 0.81.", "At Au the calculation gives a contact hyperfine field of −9.0 T, counted as positive along the crystal's net spin moment.", "By Löwdin's projections in the DFT code, Au's d orbitals hold 9.44 electrons, and dxy + dx²−y² − (dxz + dyz)/2 − dz² is 0.00, with z along the axis of Vzz. These counts move charge from anions to cations, so they compare only between sites with like neighbours, and to about 0.03 electron. A positive imbalance makes Vzz more positive, but uneven p orbitals, which aren't counted, often outweigh it.", "The isomer shift is against a source in Pt, from the density at the nucleus by a straight line that is fitted to the measured shifts of 12 sites. It misses those by nearly a fifth of their range, so the shift isn't given as a value.", "The structure's symmetry would allow no gradient at Au, but the magnetic order, or a distortion too slight to be shown, breaks that symmetry.", "The remaining notes are on the crystal's structure and ground state.", "The magnetic order is undecided, since the lowest states are too close to rank with confidence. DFT often gives a metal weak moments that the real one lacks, so this one's may not be real."]}, "run_times": {"this_property": ["r²SCAN single point with electric field gradients (16 atoms, 800 k-points, spin-polarised): 5.3 min on 16 vCPUs (Intel Xeon).", "r²SCAN single point with electric field gradients on a coarser k-mesh as a check (16 atoms, 350 k-points, spin-polarised): 46 s on 16 vCPUs (Intel Xeon).", "r²SCAN single point (16 atoms, 432 k-points, spin-polarised): 69 s on 16 vCPUs (AMD EPYC).", "Together these used 1.9 vCPU-hours."]}}